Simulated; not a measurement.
{"formula": "Bi4Ge3O12", "space_group": "I-43d", "property": "relaxed structure and ground state", "method": {"name": "r²SCAN", "program": "ABINIT 10.8.3", "in_general": "The crystal is relaxed with density functional theory in ABINIT, a plane-wave PAW code, using r²SCAN, a meta-GGA functional, with spin. DFT starts from a learned potential's guess (PET-MAD or PET-OMat) where that lies near the starting structure, and from the starting structure too where the guess goes far. A few collinear magnetic orders are tried wherever a moment survives, and the relaxation keeps the starting symmetry unless such an order lowers it. All this is at 0 K, for perfectly ordered crystals, without zero-point energy, spin–orbit coupling, a Hubbard U or long-range dispersion forces. ABINIT's PAW files are the JTH set, which was made with PBE.", "caveats": ["Spin–orbit coupling, which is left out, may narrow this gap. In our tests on 266 insulators with bismuth, pooled over methods from PBE and r²SCAN to hybrids and G₀W₀, it took 0.45 eV off the gap in the median, and up to 1.7.", "With this program's PAW files, the formation energies of some oxides, nitrides and fluorides lay 0.04 to 0.07 eV per atom from another program's in tests."]}, "structure": {"cell": {"a": 10.553}, "sites": [["Bi", "16c", 0.0865, 0.0865, 0.0865], ["Ge", "12a", 0.375, 0, 0.25], ["O", "48e", 0.0383, 0.1239, 0.68]], "relaxed_in": "r²SCAN", "starting_structure": "a measured one from the Crystallography Open Database", "before_relaxation": {"space_group": "I-43d", "cell": {"a": 10.524}, "sites": [["Bi", "16c", 0.0875, 0.0875, 0.0875], ["Ge", "12a", 0.375, 0, 0.25], ["O", "48e", 0.0377, 0.1233, 0.6805]]}}, "values": {"volume_Å3_per_atom": 15.46, "density_g_per_cm3": 7.04, "formation_energy_eV_per_atom": -1.574, "band_gap_eV": 4.15, "least_direct_gap_eV": 4.18, "magnetic_order": "none"}, "measured": ["Measured at an unlisted temperature: a = 10.524 Å (Kristallografiya 35, 361, 1990; COD 1536787). The relaxed volume is 0.8% larger. In the measured cell, the relaxed fractional coordinates put every atom within 0.02 Å of its measured place."], "notes_on_the_results": {"notes": ["Relaxed Bi₄Ge₃O₁₂: space group I-43d, 38 atoms in the primitive cell, 15.46 Å³ per atom, 7.04 g/cm³", "Neighbours: Bi has 6 O (3 at 2.18 and 3 at 2.61 Å). Ge has 4 O at 1.76 Å [GeO₄ tetrahedron, angles 106 to 117°]. O has 1 Ge at 1.76 Å and 2 Bi at 2.18 and 2.61 Å. The shortest Bi–Ge distance is 3.62 Å and Bi–Bi 3.90 Å.", "Formation energy: −1.574 eV per atom, from rhombohedral Bi (space group R-3m), Ge (space group Fd-3m) and O₂ molecules.", "Magnetism: no moments survive from a start with parallel spins.", "Band gap (r²SCAN): 4.15 eV, indirect, from H to a point near k = (0.73, 0.07, 0). At their nearest, the two edges' k-points lie 0.16 Å⁻¹ apart. The least direct gap is 4.18 eV, at a point near k = (0.8, 0, 0). Spin–orbit coupling, which is left out, may narrow this gap. In our tests on 266 insulators with bismuth, pooled over methods from PBE and r²SCAN to hybrids and G₀W₀, it took 0.45 eV off the gap in the median, and up to 1.7. Here k is in the reciprocal axes of the conventional cell."]}, "run_times": {"this_calculation": ["The learned potential PET-MAD, first guess at the structure, which DFT may not use (38 atoms): 11 s on 4 vCPUs (AMD EPYC).", "ABINIT, r²SCAN single point, 2 runs (38 atoms): 9.4 min (32 k-points) and 12 min (2×2×2 k-mesh, spin-polarised, light settings) on 16 vCPUs.", "The learned potential PET-OMat, finite-difference Hessian to precondition DFT's relaxation (38 atoms): 11 s on 4 vCPUs (AMD EPYC).", "ABINIT, r²SCAN relaxation (38 atoms, 2×2×2 k-mesh, 4 steps): 24 min on 16 vCPUs (Intel Xeon).", "ABINIT, r²SCAN single point with band energies (38 atoms, 3×3×3 k-mesh, bands at 34 k-points): 19 min on 16 vCPUs (Intel Xeon).", "Together these used 18 vCPU-hours."]}}